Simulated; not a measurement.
{"formula": "Ca4Al6O13", "space_group": "I-43m", "property": "point defect", "of": {"defect": "interstitial Ca"}, "method": {"name": "r²SCAN supercell at one k-point, searched from several starting structures in PBEsol, relaxed in VASP, given its energies by single points in our DFT code, corrected for its size, and set against HSE06's band edges", "program": "VASP 6.6.1 for the supercells' structures, with our DFT code for their energies, our DFT code for the band edges and the permittivity, and pydefect 0.10.1 for the correction", "known_error": "This sort of defect wasn't checked systematically, but donors' levels deeper than 0.1 eV were 0.4 eV from measured ones on average, and anion vacancies' 0.6 eV; formation energies were 0.5 eV off for Schottky and Frenkel pairs, nearly all in halides, and a like calculation of neutral oxygen vacancies was 0.8 eV off. All those tests but the oxygen vacancies' had VASP's energies for the supercells, and not our DFT code's. The cells weren't relaxed again in our DFT code, which would usually change the energies only slightly."}, "notes": ["Charges from +2 to 0 were calculated, in a supercell of 92 atoms whose images lie 12.4 Å apart. There, at one mean-value k-point, away from Γ, VASP relaxed seven defect structures with PBEsol, and then, with r²SCAN, the best at each charge that the defect held. A relaxation stops, often at its first step in the second functional, once it is predicted to gain under 4 meV more in the first or 8 meV in the second, and that gain is counted. One that runs out of steps may have up to 50 meV left. The size correction (after Kumagai and Oba) uses a static permittivity of 6.4.", "Only its likeliest places were calculated, so a lower one may have been missed. Only the nearest neighbours are listed, so longer bonds may be left out. HSE06 often makes so wide a gap too narrow, by a few tenths of an eV or, in the widest, by over 2 eV, so levels may lie further from one edge or both than is given, and one just inside the true gap may be missed. The edges' error also passes into the formation energies of charged states, and of those with a shallow or localised carrier.", "The remaining notes are on the crystal's structure and ground state.", "The gap in r²SCAN is typically 20 to 30% too narrow, by our tests."], "caution": "Some of these results are doubtful; see the notes after them.", "values": {"host_band_gap_eV": 5.56, "stable_charges": [2, 1], "further_charges_may_be_stable": true, "transition_levels": [{"charges": "+2/+1", "above_valence_band_eV": null, "below_conduction_band_eV": null}], "formation_energy_with_fermi_level_at_valence_band_top_eV": {"+2": -6.69, "+1": null}, "formation_energy_with_fermi_level_in_mid_gap_eV": -1.13, "growth_for_these_energies": {"favours_the_defect": "most", "chemical_potentials_from_elements_at_0_K_eV": {"Ca": -0.94}, "in_equilibrium_with": ["the phases into which the crystal would decompose, in its place", "solid Ca₅Al₆O₁₄ from the Materials Project", "solid CaAl₂ from the Materials Project"]}, "opposite_growth": {"chemical_potentials_from_elements_at_0_K_eV": {"Ca": -5.39}, "in_equilibrium_with": ["the phases into which the crystal would decompose, in its place", "O₂ gas at 1000 K and 1 bar", "solid CaAl₂O₄ from the Materials Project"], "adds_to_formation_energy_eV": 4.45}, "unpaired_electrons": {"+2": 0, "+1": 1}}, "structure": {"cell": {"a": 8.795}, "sites": [["Ca", "8c", 0.1538, 0.1538, 0.1538], ["Al", "12d", 0.25, 0.5, 0], ["O", "2a", 0, 0, 0], ["O", "24g", 0.1397, 0.1397, 0.4101]], "relaxed_in": "r²SCAN", "starting_structure": "a calculated one from the Materials Project"}, "ground_state": {"method": "r²SCAN", "program": "our DFT code", "energy_above_hull_meV_per_atom": 38, "magnetic_order": "none"}, "notes_on_the_results": {"notes": ["Aligned by the mean electrostatic potential, HSE06's valence-band top lies 0.78 eV below r²SCAN's, and its conduction-band bottom 0.28 eV above r²SCAN's, whose gap is 4.50 eV with the supercell's settings. Unless it is said below, a deep level stays put while those edges move, so its depth changes by that edge's shift.", "The formation energies and levels are from single points in our DFT code with r²SCAN, at the same k-point, on the structures that VASP relaxed: the perfect cell's and the defect's at charges of +2, +1 and 0, and also as the trapped electron distorts it. The elements' energies are our DFT code's too, as the chemical potentials are. The structures, the spins, the orbitals that decide which states count, the band masses and the relaxation that follows a capture are VASP's. So are r²SCAN's own gap and band edges above.", "It isn't known whether the defect can turn negative.", "At a charge of +2, it has 4 O at 2.28 to 2.40 Å. At a charge of +1 the defect has the localised electron. 37% of its orbital is on one Ca. The Ca's 4 bonds to O, of 2.19 to 2.40 Å, change by between −0.02 and +0.16 Å. The Ca moves 0.19 Å relative to those neighbours.", "These energies put the crystal 38 meV per atom above its competing phases of other formulas, so it is taken as level with them, which narrows the chemical potentials' range or fixes them. From its element at 0 K, whatever else that would form, it costs 0.94 eV less.", "The following capture's numbers are only for information, and aren't settled, since the energy of one of its two charges isn't. At a charge of +1 the defect can capture a hole from the valence-band top, which frees 4.51 eV. The atoms then move, by 2.4 amu^½ Å in mass-weighted distance, and give 0.82 eV to phonons, so the emission peaks at 3.69 eV. Of that relaxation, 0.33 eV is the correction for the cell's size, mostly for the ions' polarisation beyond it. The motion and its forces are only those within the cell. By the forces that set off that motion, the phonons' mean energy is 53 meV, and so the Huang–Rhys factor is 16. That makes the band 0.49 eV wide at half its height in the cold, and 0.56 eV at 300 K. The two states' parabolas cross 4.1 eV up, which is the classical barrier to capture without light. Any error in HSE06's gap passes into these energies.", "These further numbers aren't settled. A state at a charge of 0 isn't counted, since this method can't put a further, loosely held electron on the same footing as the trapped first one. If it is counted, then by r²SCAN's own states, at +2, +1 and 0, without the trapped one, (+1/0) lies 0.03 eV below the conduction-band bottom. A carrier in a wide orbital is counted from its band edge there, and moves with it from r²SCAN to HSE06. The energy of so spread an electron depends on the cell. At its one k-point, the perfect crystal's lowest empty level lies 0.43 eV above the conduction-band bottom.", "At a charge of +1 the electron is loosely trapped. In our tests such ones came out up to 1.1 eV deeper than in HSE06, so that charge's energy and levels aren't settled. Whether a charge more negative than +1 is stable isn't known, since that turns on an energy that this method can't give.", "These numbers aren't settled, and are only for information. With the Fermi level at the valence-band top, the formation energy came out at −2.17 eV at a charge of +1 and 3.23 eV or less at 0. A bound isn't a run's energy, but that of the next charge with a weakly bound carrier added. A localised carrier's energy is from an orbital of the distorted cell without it, and moves with its band edge from r²SCAN to HSE06. Counted from the valence-band top, the runs put the level (+2/+1) at 4.51 eV.", "O₂ is taken as no richer than at 1000 K and 1 bar, and all else is at 0 K. With the Fermi level less than 3.34 eV above the valence-band top its energy is below zero, so it would form until it had pushed the Fermi level back.", "The remaining notes are on the crystal's structure and ground state.", "Learned potentials relaxed some other structures of this formula and put them higher, and DFT didn't calculate them, so one may still be lower."]}, "run_times": {"this_property": ["Our DFT code, r²SCAN single point, 6 runs: from 8 s (23 atoms, 3×3×3 k-mesh) to 63 s (93 atoms, 1 k-point, spin-polarised, charged cell) on 4 vCPUs, summing to 3.1 min.", "Our DFT code, HSE06 single point with band energies (23 atoms, 3×3×3 k-mesh, bands at 1 k-point): 30 s on 16 vCPUs (AMD EPYC).", "Our DFT code, r²SCAN single point with band energies, 2 runs (23 atoms, 4×4×4 k-mesh): 10 s (bands at 4 k-points) and 18 s (bands at 14 k-points) on 4 vCPUs.", "Our DFT code, r²SCAN DFPT Γ-point phonons, permittivity and Born charges with their ground state (23 atoms, 3×3×3 k-mesh, further k-points of its own for the field's response): 35 s on 16 vCPUs (AMD EPYC).", "pydefect, finite-size charge corrections, 11 runs: 2 to 3 s each on 4 vCPUs, summing to 27 s.", "Its runs, timed or not, include those on the perfect crystal, and any on an element, but not those behind its hull of competing phases."]}}